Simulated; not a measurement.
{"formula": "Cs2AuF6", "space_group": "C2/m", "property": "orbital make-up of the electronic states", "method": {"name": "r²SCAN, with Löwdin's projections of the states", "program": "our DFT code", "known_error": "In our tests on 61 crystals, our DFT code and VASP agreed within 0.05 eV on a centre and 1 point on a share nine times in ten, but another choice of orbitals often changes a share by 10 to 60% of itself, and typically moves a centre by 0.1 eV, or by 0.3 for an early metal's d and 0.7 for a metal's p."}, "notes": ["Our DFT code projects the states on free atoms' orbitals, made orthogonal by Löwdin's method, and our own script averages over energy, so counts and shares are approximate.", "A shell's centre is the mean energy of the middle 80% of its filled states, over all its element's atoms, and its marks are the means around their 10% and 90% points. Its count includes its share of the bonds, so a formally empty shell has one too.", "What a shell has below the lowest energy that is counted, as in the 2s bands of N, O and F, is left out, so its count can be short.", "Energies are from the valence-band top, and states are counted down to −12 eV, or −17 for Cs 5p. A shell may have gaps between its marks, so its centre is a mean and needn't be a level. Weight in a distant band can pull a mark far out, and the centre too.", "The shares of the highest filled and the lowest empty state are means over any states that are degenerate with them. Those within 0.3 eV can differ, since a flatter band nearby can outweigh that state.", "The rest of the states lies in shells that aren't named, such as most elements' outer s, or in no orbital, as between the atoms. Most metals' empty p shells aren't projected on, so their neighbours' counts and shares take in part of that weight.", "The empty d shell of Cs isn't projected on, so the other atoms' shares take in part of that weight.", "These states are calculated without spin–orbit coupling, which would split Au 5d and Cs 5p.", "The remaining notes are on the crystal's structure and ground state.", "r²SCAN can choose the wrong magnetic order, or give one to a crystal that really has none."], "caution": "The crystal's structure or ground state is in some doubt; see the notes after the results.", "structure": {"cell": {"a": 11.167, "b": 6.166, "c": 5.008, "beta": 89.84}, "sites": [["Cs", "4i", 0.3285, 0, 0.7084], ["Au", "2a", 0, 0, 0], ["F", "4i", 0.1686, 0, 0.2138], ["F", "8j", 0.0699, 0.2273, 0.7801]], "relaxed_in": "r²SCAN", "starting_structure": "a calculated one from the Alexandria database"}, "values": {"filled_shells": {"Cs 5p": {"electrons_per_atom": 6.0, "centre_eV": -5.8, "lower_mark_eV": -6.4, "upper_mark_eV": -4.6}, "Au 5d": {"electrons_per_atom": 8.3, "centre_eV": -4.83, "lower_mark_eV": -7.2, "upper_mark_eV": -1.3}, "F 2p": {"electrons_per_atom": 5.6, "centre_eV": -3.16, "lower_mark_eV": -6.1, "upper_mark_eV": -1.6}}, "shares_within_0.3_eV_of_the_valence_band_top_percent": {"F 2p": 58, "Au 5d": 38, "the rest": 4}, "shares_within_0.3_eV_of_the_conduction_band_bottom_percent": {"F 2p": 52, "Au 5d": 44, "the rest": 4}, "shares_of_the_highest_filled_state_percent": {"F 2p": 58, "Au 5d": 38, "the rest": 4}, "shares_of_the_lowest_empty_state_percent": {"F 2p": 50, "Au 5d": 45, "the rest": 5}}, "ground_state": {"method": "r²SCAN", "program": "our DFT code", "energy_above_hull_meV_per_atom": 0, "magnetic_order": "antiferromagnetic"}, "notes_on_the_results": {"notes": ["The highest energy at which Cs 5p holds most of the states is −5.45 eV, with no empty range between that and the next filled states.", "The remaining notes are on the crystal's structure and ground state.", "Without a U, the gap in r²SCAN of a compound with moments on an open d shell can be several times too narrow."]}, "run_times": {"this_property": ["Our DFT code, r²SCAN single point with density of states (18 atoms, 5×5×5 k-mesh, 11×11×11 k-mesh for the density of states, spin-polarised): 5.0 min on 16 vCPUs (Intel Xeon)."]}}